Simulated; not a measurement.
{"formula": "Na2CdSnS4", "space_group": "I-4", "property": "lattice thermal conductivity", "of": {"temperature_K": 300}, "method": {"name": "harmonic phonons by finite displacements in r²SCAN+rVV10", "program": "Our DFT code for the forces and phonopy 4.13 for the interpolation, with our own scripts for the force constants and sums", "known_error": "In our tests of r²SCAN, 11 of 136 crystals with a measured structure had an imaginary mode, and in 7 crystals whose lowest mode was at 20i to 73i cm⁻¹, VASP's lay within 9 cm⁻¹ of it."}, "notes": ["Wavevectors q are in the reciprocal axes of the conventional cell.", "The values leave out spin–orbit coupling.", "The remaining notes are on the crystal's structure and ground state.", "The gap in r²SCAN+rVV10 is typically 20 to 30% too narrow, by our tests."], "structure": {"cell": {"a": 6.538, "c": 9.685}, "sites": [["Na", "2a", 0, 0, 0], ["Na", "2c", 0, 0.5, 0.25], ["Cd", "2b", 0, 0, 0.5], ["Sn", "2d", 0, 0.5, 0.75], ["S", "8g", 0.2122, 0.2657, 0.6243]], "relaxed_in": "r²SCAN+rVV10", "starting_structure": "a calculated one from the Materials Project"}, "values": {"conductivity_W_per_m_K": null}, "ground_state": {"method": "r²SCAN+rVV10", "program": "our DFT code", "energy_above_hull_meV_per_atom": 49, "magnetic_order": "none"}, "notes_on_the_results": {"notes": ["No conductivity was calculated, since the Boltzmann equation needs every phonon to be real.", "There are imaginary modes at 1 of the 5 wavevectors that were calculated. The lowest calculated mode is 13i cm⁻¹ at q = (1/2, 0, 0). It has 36% of its kinetic energy on S, 32% on Na, 18% on Cd and 15% on Sn. Na moves furthest. So the crystal would probably distort at 0 K, unless zero-point motion prevents it. Heat can make such a structure stable, which harmonic phonons can't show.", "The remaining notes are on the crystal's structure and ground state.", "The crystal's relaxation began in space group C2 with 8 atoms in the primitive cell, and ended within 0.03 Å of the higher symmetry of space group I-4."]}, "run_times": {"this_property": ["Our DFT code, r²SCAN+rVV10 single point (8 atoms, 128 k-points): 15 s on 4 vCPUs (AMD EPYC).", "Our DFT code, r²SCAN+rVV10 single point, 71 runs: from 6 s (8 atoms, 128 k-points) to 35 s (32 atoms, 36 k-points) on 16 vCPUs (AMD EPYC), summing to 17 min.", "Our DFT code, r²SCAN DFPT permittivity and Born charges with their ground state (8 atoms, 4×4×4 k-mesh, further k-points of its own for the field's response): 19 s on 16 vCPUs (AMD EPYC).", "phonopy, phonon spectrum and thermal properties from given force constants (8 atoms): 4 s on 4 vCPUs (AMD EPYC).", "phonopy, phonon density of states from given force constants (8 atoms): 2 s on 4 vCPUs (AMD EPYC).", "Together these used 4.7 vCPU-hours."]}}